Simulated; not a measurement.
{"formula": "SrSc2O4", "space_group": "Pnma", "property": "quasiparticle band gap", "method": {"name": "G₀W₀ from r²SCAN, without phonons or spin–orbit coupling, but for the values that name the coupling", "program": "our DFT code", "known_error": "In our tests on 25 oxides such as SnO₂, CaO and LaAlO₃, G₀W₀ from r²SCAN missed 12 measured band gaps by 0.4 eV on average, either way, and lay 0.3 above 13 edges of absorption."}, "notes": ["For the gap with spin–orbit coupling, each band edge is moved as the coupling moves it in r²SCAN.", "Excitons absorb light below this gap: by some tens of meV in a covalent semiconductor, by up to several tenths of an eV in an oxide, and by 1 to 4 eV where molecular ions or separate groups, such as NO₂⁻ or VO₄³⁻, hold them.", "Our DFT code gives the quasiparticle levels, and our own scripts extrapolate them in plane waves and k-points and interpolate them onto a denser mesh of k-points.", "Coordinates of k are in the reciprocal axes of the conventional cell."], "caution": "Some of these results are doubtful; see the notes after them.", "structure": {"cell": {"a": 9.696, "b": 3.186, "c": 11.295}, "sites": [["Sr", "4c", 0.2447, 0.25, 0.1537], ["Sc", "4c", 0.0697, 0.25, 0.39], ["Sc", "4c", 0.0787, 0.25, 0.8939], ["O", "4c", 0.0745, 0.25, 0.5737], ["O", "4c", 0.2925, 0.25, 0.8403], ["O", "4c", 0.3835, 0.25, 0.5205], ["O", "4c", 0.4782, 0.25, 0.2834]], "relaxed_in": "r²SCAN", "starting_structure": "a calculated one from the Alexandria database"}, "values": {"band_gap_eV": 5.93, "gap_type": "direct, or nearly so", "valence_top_at": "Γ", "conduction_bottom_at": "Γ", "least_direct_gap_eV": 5.93, "numerical_error_eV": 0.09, "quasiparticle_weight_at_valence_top": 0.77, "quasiparticle_weight_at_conduction_bottom": 0.81, "gap_between_the_same_states_in_r²SCAN_eV": 4.01, "gap_between_the_same_states_with_bare_exchange_eV": 14.8, "band_gap_with_spin_orbit_eV": 5.93, "least_direct_gap_with_spin_orbit_eV": 5.93}, "ground_state": {"method": "r²SCAN", "program": "our DFT code", "energy_above_hull_meV_per_atom": 0, "band_gap_eV": 4.01, "magnetic_order": "none"}, "notes_on_the_results": {"notes": ["Other k-points, in another valley or along a flat band, lie so near an edge in energy that whether the gap is direct is too close to tell. Taken at face value, the valence band is 0.05 eV lower at the zone-boundary point k = (0.5, 0, 0) than at Γ.", "On 24 k-points, with the screening and the empty bands cut off at 100 eV, G₀W₀'s gap is an unconverged 5.53 eV. Extrapolating the mesh, from 6 and 24 points, changes that by 0.00 eV. Extrapolating the basis, by runs with harder PAW files and cutoffs of up to 260 eV on a coarser mesh, and by a remainder that is fitted to higher cutoffs in small cells, changes it by +0.40 eV. The numerical error is about ±0.09 eV, mostly from the basis.", "Spin–orbit coupling changes r²SCAN's gap by under 0.02 eV.", "The remaining notes are on the crystal's structure and ground state.", "Only estimates put some other structures of this formula higher, so one may still be lower. They rest partly on a stored DFT result in ABINIT's r²SCAN, shifted by a fit to the scale of our DFT code's r²SCAN, and partly on a structure that a learned potential relaxed, and DFT didn't."]}, "run_times": {"this_property": ["Our DFT code, G₀W₀@r²SCAN quasiparticle energies with their ground state, 3 runs (28 atoms): from 31 s (3 k-points, 904 bands, 100 eV screening cutoff) to 67 s (6 k-points, 904 bands, 100 eV screening cutoff) on 4 vCPUs (AMD EPYC), summing to 2.5 min.", "Our DFT code, G₀W₀@r²SCAN quasiparticle energies with their ground state, 2 runs (28 atoms): 36 s (3 k-points, 1,791 bands, 165 eV screening cutoff) and 2.8 min (24 k-points, 904 bands, 100 eV screening cutoff) on 16 vCPUs (AMD EPYC).", "Our DFT code, G₀W₀@r²SCAN quasiparticle energies with their ground state (28 atoms, 3 k-points, 3,434 bands, 260 eV screening cutoff): 72 s on 60 vCPUs (Intel Xeon).", "Our DFT code, r²SCAN single point with band energies (28 atoms, 24 k-points, bands at 8 k-points): 21 s on 4 vCPUs (AMD EPYC).", "Our DFT code, r²SCAN+SOC single point with band energies (28 atoms, 24 k-points, with a search for the band edges over many further k-points): 46 s on 16 vCPUs (AMD EPYC).", "Together these used 2.5 vCPU-hours."]}}